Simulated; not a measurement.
{"what": "Modifying a surface, as before an etch: O replaced by S, on bare amorphous HfO₂", "coverage": "3 exchanges in the cell, which is 2.5 per nm²", "series": "The coverage changes, through 1, 3, 6, 9 and 12 in the cell.", "method": "Plane-wave PAW DFT in our DFT code, with a smooth cutoff centred on 570 eV, a Γ-centred 2×2 mesh, a dipole correction, and Gaussian smearing of 0.02 eV, extrapolated to zero. Slabs and gases were relaxed in r²SCAN+rVV10. RPBE, rev-vdW-DF2 and HSE06 are single points on the r²SCAN+rVV10 structures and lattice, and of those only rev-vdW-DF2 has dispersion. The cell keeps the untreated lattice, so a modified layer can be strained. Energies have no zero-point, thermal or spin–orbit terms, and none is a barrier. Each slab's energy had a search for lower electronic states, spin-polarised ones included (a lighter one in HSE06). Each gas is the lowest of a few shapes, in each functional's own lowest spin, which needn't be the measured ground state.", "starting_surface": "Hf₂₈H₆O₅₉, over 119.5 Å². The slab was cut from a glass that the learned potential PET-MAD-S 1.6 quenched from the melt, and that r²SCAN+rVV10 relaxed to zero stress. Its lower part is held, and carries three split water molecules. That potential placed the water, and annealed the slab, and r²SCAN+rVV10 then chose among several forms. This is one patch of 1.2 nm² of one glass, whose sites differ from each other and from other patches'.", "search": "Basin hopping with short anneals, on the learned potentials PET-MAD-XS and PET-MAD-S (1.6), which have no spin, tried 5,648 structures, with the added atoms on the surface, in its bonds and beneath it. The surface's own atoms could move, but none was added or lost beyond the exchange, which fixes only the net composition. A structure didn't count if a molecule had come off, if two like added atoms had bonded, if one lay among the held atoms, or if it stood over 6 Å above the starting top. DFT calculated 16 of them and relaxed 12, with PET-MAD-S choosing the optimiser's steps. The lowest in this cell needn't be the real surface's form, nor one that it can reach.", "known_errors": "This surface's values haven't been checked against measurements. On elemental metals, r²SCAN+rVV10 overbound 14 measured adatoms by a mean 12% of their bonds (0.41 eV), and RPBE erred by 5%. Against nine measured enthalpies of reactions among main-group gases, the bare electronic energies were off by a mean 2% (0.16 eV) in r²SCAN+rVV10, 8% in RPBE, 5% in rev-vdW-DF2 and 2% in HSE06. Against four of tungsten's fluorides, which also lack spin–orbit coupling, r²SCAN+rVV10 overbound by a mean 7% (0.9 eV). Removal energies haven't been checked against measurements, and aren't etch rates. They can jump by several eV between coverages, with how well the hole heals. Of about 1,600 whose remaining atoms another calculation also reached, a fifth were over 10% lower with the rest in its lowest known form. RPBE's removal energies can be far below the others'. In one test each on Si, TiN and HfO₂, relaxing the slabs in RPBE at its own volume raised them by 1, 5 and 19% (up to 0.65 eV), which closed under a fifth of that difference. A second search, twice as hard and from another seed, ended over 0.05 eV a cell above or below the first in 3 of 78 plain overlayers, and in 33 of 76 rebuilt layers. Those 33 differed by a median 3% of the mean reaction energy (0.04 eV), and four by over 10%. On the same structures and one k-point, VASP differed from our DFT code by a mean 0.7% in both 173 reaction energies (0.01 eV) and 100 removal energies (0.03 eV). Lower structures can still have been missed. A rebuilt layer's shift of levels depends on the structure that its search ended in, which all the methods share. In 76 such layers a second search moved it by a mean 22% (0.24 eV) in r²SCAN+rVV10, and by up to 2 eV, with a change of sign. It moved 78 plain overlayers' shifts by a mean 4%, and seven of those by 0.05 to 0.5 eV.", "lowest_structure_in_r²SCAN+rVV10": "Back bonds broken in the cell, besides those of the atoms that were exchanged: 4. Added atoms that lie beneath a neighbour: 0. Atoms other than H, N, O, S and halogens that lie over 1.2 Å from the starting places that they best match: 1 Hf (up to 1.7 Å). New bonds among the surface's own atoms: 3 Hf–O.", "reaction_energies_eV (negative is downhill)": [{"reaction": "O(surface) + H₂S(g) → S(surface) + H₂O(g)", "mean_from_the_starting_surface": {"r²SCAN+rVV10": -0.16, "RPBE": -0.04, "rev-vdW-DF2": -0.08, "HSE06": -0.23}, "methods_on_its_sign": "they agree", "mean_from_1_to_3_in_the_cell": {"r²SCAN+rVV10": -0.02, "RPBE": 0.05, "rev-vdW-DF2": 0.04, "HSE06": -0.11}}, {"reaction": "O(surface) + 1/2 S₂(g) → S(surface) + 1/2 O₂(g)", "mean_from_the_starting_surface": {"r²SCAN+rVV10": 1.51, "RPBE": 1.56, "rev-vdW-DF2": 1.57, "HSE06": 1.45}, "methods_on_its_sign": "they agree"}], "the_modified_layer": {"about": "All in r²SCAN+rVV10, as means over each group. For the surface's own atoms, two numbers are the values before and after the modification. Bonds are judged by distance. A back bond joins two of the starting surface's atoms, other than H and terminal groups, and counts as broken once it's 25% longer or another atom has gone into it. ICOHP (more negative for a stronger covalent bond, and not a bond energy) and the bond order ICOBI come from our DFT code's own, still provisional projection, and compare only between bonds of the same elements. Bader's charges are left out where their basins are in doubt. Löwdin's depend on the projection, and show only trends.", "added_atoms": [{"atoms": "2 S, bonded to 3 Hf", "height_over_those_Å": 1.48, "Bader_charge_e": -1.23, "Löwdin_charge_e": -0.54, "S–Hf": {"length_Å": 2.637, "range_Å": [2.44, 2.91], "ICOHP_eV": -3.61, "ICOBI": 0.62}}, {"atoms": "1 S, bonded to 2 Hf", "height_over_those_Å": 1.63, "Bader_charge_e": -1.19, "Löwdin_charge_e": -0.58, "S–Hf": {"length_Å": 2.486, "range_Å": [2.44, 2.53], "ICOHP_eV": -4.97, "ICOBI": 0.93}}], "lowest_and_highest_added_atom_over_the_starting_top_Å": [-1.19, 0.39], "mean_distance_to_the_nearest_like_added_atom_Å": {"S": 3.67}, "the_surface's_atoms": [{"atoms": "4 Hf, bonded to 1 S of the added atoms", "rise_Å": 0.14, "Bader_charge_e": [2.68, 2.58], "change_of_Löwdin_charge_e": -0.1, "back_bonds_an_atom": {"before": 6.2, "kept": 4.5, "broken": 0.8, "lost_in_the_exchange": 1.0, "new": {"O": 0.2}}, "kept_back_bonds": {"to": "O", "length_Å": [2.144, 2.085], "ICOHP_eV": [-4.59, -5.11], "ICOBI": [0.57, 0.646]}}, {"atoms": "2 Hf, bonded to 2 S of the added atoms", "rise_Å": -0.16, "Bader_charge_e": [2.65, 2.54], "change_of_Löwdin_charge_e": -0.22, "back_bonds_an_atom": {"before": 5.5, "kept": 3.5, "broken": 0.5, "lost_in_the_exchange": 1.5, "new": {"O": 0.5}}, "kept_back_bonds": {"to": "O", "length_Å": [2.156, 2.088], "ICOHP_eV": [-4.38, -4.96], "ICOBI": [0.547, 0.626]}}], "broken_back_bonds_in_the_cell": 4}, "levels_eV": {"about": "The edges are the highest filled and lowest empty levels on the mesh, from the vacuum over the top face. The whole slab's are often states of its untreated back, so the upper half's take only levels with a third or more of their weight above about the starting slab's middle, and can jump by 1 eV or more as a level crosses that share. They are a thin slab's, which may be surface states, and aren't the bulk's ionisation energy or electron affinity.", "edges": {"r²SCAN+rVV10": {"before": {"whole_slab": [-7.07, -2.8], "upper_half": [-7.07, -2.8]}, "after": {"whole_slab": [-6.65, -3.12], "upper_half": [-6.65, -3.12]}}, "HSE06": {"before": {"whole_slab": [-7.76, -2.43], "upper_half": [-7.76, -2.43]}, "after": {"whole_slab": [-7.05, -2.74], "upper_half": [-7.05, -2.74]}}}, "rise_of_the_vacuum_level_over_the_held_atoms'_potential": {"r²SCAN+rVV10": 0.35, "RPBE": 0.37, "rev-vdW-DF2": 0.3, "HSE06": 0.33}}, "other_structures": {"others_that_r²SCAN+rVV10_relaxed_to_within_0.01_to_0.2_eV_a_cell": 2, "some_with_other_sites_or_bonds (which needn't be the next lowest)": [{"r²SCAN+rVV10_energy_above_this_one_eV_a_cell": 0.14, "added_atoms": "2 S bonded to 3 Hf; 1 S bonded to 2 Hf. Broken bonds of the surface's own: 0."}]}, "structure": {"about": "Relaxed in r²SCAN+rVV10, in Cartesian Å, and without its 58 deepest atoms.", "cell": [[11.045, 0.0, 0.0], [-0.301, 10.819, 0.0], [0.0, 0.0, 31.0]], "added": ["S 3.69 3.30 13.53", "S 6.37 0.10 13.22", "S 1.62 1.09 11.95"], "others": ["O 3.09 6.85 13.14", "Hf 4.36 5.49 12.70", "O 6.18 6.18 12.52", "Hf 4.77 1.57 11.91", "O 0.91 5.09 11.88", "O 0.96 8.65 11.81", "O 9.53 6.81 11.65", "Hf 1.92 6.88 11.52", "O 9.53 10.49 11.34", "Hf 7.82 0.19 11.25", "Hf 7.53 6.58 11.21", "Hf 2.04 3.49 11.15", "O 3.37 5.31 11.02", "O 6.38 1.97 10.91", "O 7.88 8.66 10.89", "O 8.36 4.72 10.76", "Hf 10.11 8.59 10.75", "O 4.34 0.06 10.64", "Hf 10.35 5.14 10.61", "Hf 2.23 9.92 10.60", "O 3.83 2.78 10.54", "O 8.81 1.80 10.36", "O 0.04 3.15 10.32", "O 3.03 8.06 10.24", "Hf 10.70 1.09 10.04", "O 0.38 6.87 9.91", "O 0.40 9.93 9.71", "O 5.82 4.41 9.60", "Hf 7.42 3.20 9.58", "O 6.65 10.46 9.57", "O 6.75 6.89 9.41", "O 2.04 4.11 9.15"]}, "run_times": ["r²SCAN+rVV10 relaxation of the starting surface in our DFT code, with other functionals' single points (93 atoms): 1,091 s on 16 vCPUs (AMD EPYC).", "r²SCAN+rVV10 relaxations of a gas in our DFT code, with other functionals' single points, 4 runs (2 to 3 atoms): 143 to 800 s each on 8 vCPUs (AMD EPYC).", "relaxations with the treatment undone, on the learned potential PET-MAD-S (1.6): 273 s on 16 vCPUs (AMD EPYC).", "HSE06 single points in our DFT code, from r²SCAN+rVV10's states (93 atoms): 49 s on one H200.", "basin hopping on the learned potentials PET-MAD-XS and PET-MAD-S (1.6), 2 runs (93 atoms): 1,104 to 1,662 s each on 16 vCPUs (AMD EPYC).", "r²SCAN+rVV10 relaxations of a coverage's candidates in our DFT code, with other functionals' single points (93 atoms): 2,773 s on 16 vCPUs (AMD EPYC).", "HSE06 single points in our DFT code, from r²SCAN+rVV10's states (93 atoms): 3,405 s on 32 vCPUs (AMD EPYC 9755)."]}